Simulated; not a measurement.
{"title": "SiH₄(g) → SiH₃* + H*, at two bonded surface atoms (bare Al and bare N) on AlN(11-20)", "sort": "dissociative adsorption", "process": "epitaxy on AlN from the vapour, or its doping, pretreatment or contamination", "equation": "SiH₄(g) → SiH₃* + H*", "surface": "AlN(11-20): the unreconstructed a-plane. It is clean. The site is two bonded surface atoms (Al and N), which are bare. In the equation, * marks a group on the surface.", "molecules": ["silane"], "series": [{"series": "dissociative adsorption, as the crystal changes (reaction: SiH₄(g) → SiH₃* + H*; face: (11-20); cover of the other sites: none; site: two bonded surface atoms)", "what_changes": "the crystal", "here": "AlN, at two bonded surface atoms (bare Al and bare N)"}, {"series": "dissociative adsorption, as the face changes (reaction: SiH₄(g) → SiH₃* + H*; crystal: AlN; cover of the other sites: none)", "what_changes": "the face", "here": "(11-20), at two bonded surface atoms (bare Al and bare N)"}, {"series": "dissociative adsorption, as the reaction changes (crystal: AlN; face: (11-20); cover of the other sites: none; at two bonded surface atoms (bare Al and bare N))", "what_changes": "the reaction", "here": "SiH₄(g) → SiH₃* + H*"}], "method": {"slab": "The slab has 5 atomic layers, and was built at the bulk's r²SCAN+rVV10 lattice constants. Its lowest layer is held, as is the underside's ending of H. The top's reconstruction and cover were chosen, and weren't tested against others. For this record DFT relaxed all but the 32 held atoms of the slab's 96 (Al₄₀N₄₀H₁₆), in a periodic cell of 10.75 by 9.95 Å at 90° (1.07 nm²) that is 25 Å high.", "dft": "Plane-wave PAW DFT in our DFT code, with a cutoff of 510 eV (around which the plane waves fade out), a 2×2 mesh of k-points shifted from Γ by 0.5 and 0.5 of a step, Gaussian smearing of 0.02 eV and a dipole correction. Each gas is one molecule in a box, at the same cutoff. Structures were converged on r²SCAN+rVV10's own forces, to 0.03 eV/Å unless a doubt says otherwise, by our optimiser, in which a learned potential only chooses the next point. Each energy is then a single point with a search for lower electronic states, magnetic ones included. The values in HSE06-D3(BJ), rev-vdW-DF2, RPBE and ωB97M-V are such single points on r²SCAN+rVV10's structures, and not those methods' own minima or saddles. RPBE has no dispersion term, so can put a state that dispersion binds, as it does a large adsorbed molecule, far too high.", "search": "Paths were searched with the potential PET-MAD (PET-MAD-S 1.6, learned from r²SCAN without spin), with D3(BJ) added. From 2 choices of reacting atoms it relaxed 97 poses with the bonds half made, tried to climb from 18 of them to saddles, and drove the bonds from 10 other starts, and found 9 paths, repeats included. The choices were of these sorts: SiH₃ goes to the Al atom and H to the N atom; SiH₃ goes to the N atom and H to the Al atom. 4 of the lowest paths were then tried in DFT. The record gives one that runs downhill from the gas if there is one, and otherwise the lowest, preferring those without side reactions. Each saddle has a negative curvature in DFT, and was followed down on both sides. A lower path, or another reaction altogether, may exist. Any barrier between the gas and the path's start wasn't searched for in DFT.", "zero_point_terms": "They are harmonic, from the vibrations of 11 atoms at and around the reacting bonds, with all the others held. Each is for r²SCAN+rVV10's own states, and needn't suit a method whose value is between others.", "warnings": "The optimiser's points go through the program's interface for dynamics, which can warn of a trajectory's energy whenever the search jumps to an unrelated structure. A real change of electronic state at a given structure shows against its single point, and is then listed as a doubt."}, "known_errors": ["This sort of step missed our check against measurements. Against 3 measured activation energies of hydrides' and HCl's sticking on Si(001) and Ge(001), with zero-point terms added and the lowest of our mechanisms for each, r²SCAN+rVV10 was off by 0.33 eV on average (98% of their mean size), and too low in each. On the same structures the error was 0.26 eV (77%) in HSE06-D3(BJ), 0.21 eV (62%) in rev-vdW-DF2, 0.19 eV (57%) in RPBE. An apparent activation energy of sticking is only a rough measure of the saddle's energy from the gas.", "In 94 random steps of this kind, a second search with two to four times the tries found a path more than 0.1 eV lower, or one with no barrier, in 6, where barriers averaged 1.0 eV. Six slower ones hadn't ended, and neither search can find a mechanism that wasn't among its routes.", "On our structures, mostly of non-metals, VASP's single points repeated 133 of r²SCAN+rVV10's barriers to 0.008 eV on average (1% of their mean size), and 159 reaction energies to 0.012 eV (1%). A finer k-mesh moved such values by under 0.01 eV on average (under 1%), and by 0.17 eV at most.", "Energies are electronic ones, extrapolated to no smearing, with no zero-point, thermal or entropy terms and no spin–orbit coupling. They hold for this slab and coverage, and the slab's size wasn't varied for this case."], "reacting_bonds": {"site_and_mechanism": "SiH₃ goes to the N atom and H to the Al atom", "bonds_to_form": ["Si97–N7", "H98–Al10"], "bonds_to_break": ["Si97–H98"]}, "outcome": "One saddle was found on the path.", "values": [{"quantity": "barrier", "definition": "The energy of the saddle less that of intermediate 1.", "eV": {"r²SCAN+rVV10": 0.07, "HSE06-D3(BJ)": 0.07, "rev-vdW-DF2": 0.07, "RPBE": 0.07, "ωB97M-V": 0.07}, "agreement": "The slab's 4 methods with dispersion span 0.00 eV.", "zero_point_term_to_add_eV": {"r²SCAN+rVV10": -0.02}}, {"quantity": "saddle's energy from the gas", "definition": "The energy of the saddle less that of the reactants apart. It's negative where the saddle lies below the gas's level.", "eV": {"r²SCAN+rVV10": -0.82, "HSE06-D3(BJ)": -0.97, "rev-vdW-DF2": -0.68, "RPBE": -0.07, "ωB97M-V": -0.7}, "agreement": "The slab's 4 methods with dispersion agree on the sign, and span 0.29 eV, or 35% of r²SCAN+rVV10's value. RPBE, without dispersion, has the same sign as r²SCAN+rVV10.", "zero_point_term_to_add_eV": {"r²SCAN+rVV10": 0.06}}, {"quantity": "reverse barrier", "definition": "The energy of the saddle less that of the path's end.", "eV": {"r²SCAN+rVV10": 0.94, "HSE06-D3(BJ)": 0.95, "rev-vdW-DF2": 0.89, "RPBE": 0.81, "ωB97M-V": 1.07}, "agreement": "The slab's 4 methods with dispersion span 0.18 eV, or 19% of r²SCAN+rVV10's value.", "zero_point_term_to_add_eV": {"r²SCAN+rVV10": 0.0}}, {"quantity": "adsorption energy", "definition": "The energy of intermediate 1 less that of the reactants apart. It's negative where the gas binds. In that state N7–Si97 formed already, though none of the step's bonds has parted. Only places near the reacting sites were searched.", "eV": {"r²SCAN+rVV10": -0.89, "HSE06-D3(BJ)": -1.04, "rev-vdW-DF2": -0.75, "RPBE": -0.14, "ωB97M-V": -0.77}, "agreement": "The slab's 4 methods with dispersion agree on the sign, and span 0.29 eV, or 33% of r²SCAN+rVV10's value. RPBE, without dispersion, has the same sign as r²SCAN+rVV10.", "zero_point_term_to_add_eV": {"r²SCAN+rVV10": 0.07}}, {"quantity": "reaction energy", "definition": "The energy of the path's end less that of the reactants apart. It's negative where the step releases energy. The product is the minimum in which this path ends, and may not be the lowest.", "eV": {"r²SCAN+rVV10": -1.76, "HSE06-D3(BJ)": -1.92, "rev-vdW-DF2": -1.58, "RPBE": -0.88, "ωB97M-V": -1.78}, "agreement": "The slab's 4 methods with dispersion agree on the sign, and span 0.34 eV, or 19% of r²SCAN+rVV10's value. RPBE, without dispersion, has the same sign as r²SCAN+rVV10.", "zero_point_term_to_add_eV": {"r²SCAN+rVV10": 0.06}}], "rate_constants": {"about": "log₁₀ of rates in s⁻¹ over one saddle at one site, by harmonic transition-state theory. Each takes its method's energies, and r²SCAN+rVV10's quantum vibrations of the atoms that the zero-point terms cover, with those under 50 cm⁻¹ raised to that. The spread is that of the methods with dispersion. It isn't the whole error, since tunnelling, other paths, anharmonic motion and the other atoms' entropy are left out. None is given where a barrier is too low for the theory, or from a molecule that the method binds by under 3kT. They haven't been checked against measurements, and aren't rates of growth or etching.", "tables": [{"of": "From the gas over the saddle. It's for a free site and an ideal gas at 1 Torr, and holds while adsorbed molecules mostly desorb again. None is given where they would mostly fill the site.", "rates": [{"celsius": 1100, "log10_per_second": {"r²SCAN+rVV10": 4.6, "HSE06-D3(BJ)": null, "rev-vdW-DF2": 4.1, "RPBE": 1.9, "ωB97M-V": 4.2}}, {"celsius": 1350, "log10_per_second": {"r²SCAN+rVV10": 4.3, "HSE06-D3(BJ)": null, "rev-vdW-DF2": 3.9, "RPBE": 2.0, "ωB97M-V": 3.9}}, {"celsius": 1600, "log10_per_second": {"r²SCAN+rVV10": 4.1, "HSE06-D3(BJ)": 4.5, "rev-vdW-DF2": 3.7, "RPBE": 2.0, "ωB97M-V": 3.8}, "spread_in_decades": 0.8}]}, {"of": "From intermediate 1 over the saddle. The molecule can desorb instead, so this doesn't rank gases by how readily they react.", "rates": [{"celsius": 1100, "log10_per_second": {"r²SCAN+rVV10": 12.5, "HSE06-D3(BJ)": 12.5, "rev-vdW-DF2": 12.5, "RPBE": null, "ωB97M-V": 12.5}, "spread_in_decades": 0.0}, {"celsius": 1350, "log10_per_second": {"r²SCAN+rVV10": 12.5, "HSE06-D3(BJ)": 12.5, "rev-vdW-DF2": 12.5, "RPBE": null, "ωB97M-V": 12.5}, "spread_in_decades": 0.0}, {"celsius": 1600, "log10_per_second": {"r²SCAN+rVV10": 12.5, "HSE06-D3(BJ)": 12.5, "rev-vdW-DF2": 12.5, "RPBE": null, "ωB97M-V": 12.5}, "spread_in_decades": 0.0}]}, {"of": "Backwards from the path's end over the saddle.", "rates": [{"celsius": 1100, "log10_per_second": {"r²SCAN+rVV10": 9.1, "HSE06-D3(BJ)": 9.0, "rev-vdW-DF2": 9.2, "RPBE": 9.5, "ωB97M-V": 8.6}, "spread_in_decades": 0.6}, {"celsius": 1350, "log10_per_second": {"r²SCAN+rVV10": 9.6, "HSE06-D3(BJ)": 9.6, "rev-vdW-DF2": 9.7, "RPBE": 10.0, "ωB97M-V": 9.2}, "spread_in_decades": 0.5}, {"celsius": 1600, "log10_per_second": {"r²SCAN+rVV10": 10.0, "HSE06-D3(BJ)": 9.9, "rev-vdW-DF2": 10.1, "RPBE": 10.3, "ωB97M-V": 9.6}, "spread_in_decades": 0.5}]}]}, "notes": ["Where two minima follow each other on the path, the saddle between them wasn't located. They can differ in conformation or in bonding.", "In the potential, 1 of the 9 paths that were found reached the product with no saddle."], "states": {"about": "All of these are r²SCAN+rVV10's, unless a key names another method. An atom's number is its place in the cell, and a bonded neighbour is any atom within about 1.3 times the sum of the covalent radii, which at a saddle can be a mere contact. Energies count from the surface before the step, with any arriving gas far away. An imaginary wavenumber is from DFT's curvature along a direction that the optimiser's model gave, so its size is a lower limit. Stiff vibrations are the harmonic ones above 1300 cm⁻¹, of the atoms around the reacting bonds alone. A slab's gap and edges are those of the whole thin slab at its k-points, surface states and underside included, so they aren't the material's own. Those points omit Γ, so they can overstate even the slab's gap, and serve only to compare states. Where a molecule has no bound empty level, its LUMO is a state of its box. The dipole is the whole cell's, and is positive where its positive end is on top.", "in_order": [{"state": "the surface before the step", "is": "a minimum", "bonded_neighbours_Å": {"N7": "Al5 1.78, Al10 1.79, Al25 1.85", "Al10": "N12 1.78, N7 1.79, N24 1.85"}, "bader_charges_e": {"N7": -2.44, "Al10": 2.44}, "gap_eV": {"r²SCAN+rVV10": 4.05, "HSE06-D3(BJ)": 4.75}, "band_edges_from_the_vacuum_eV": {"r²SCAN+rVV10": {"highest_filled": -6.04, "lowest_empty": -1.99}, "HSE06-D3(BJ)": {"highest_filled": -6.51, "lowest_empty": -1.76}}, "dipole_e_Å": 0.8}, {"state": "the arriving gas", "is": "a molecule of SiH₄", "lengths_Å": {"Si97–H98": 1.48}, "stiff_vibrations_per_cm": [2237, 2242, 2243, 2244], "bonded_neighbours_Å": {"Si97": "H100 1.48, H99 1.48, H98 1.48, H101 1.48", "H98": "Si97 1.48"}, "bader_charges_e": {"Si97": 2.77, "H98": -0.69}, "homo_lumo_gap_eV": {"r²SCAN+rVV10": 8.81, "HSE06-D3(BJ)": 9.0}}, {"state": "the path's start", "is": "a minimum", "energy_eV": -0.69, "lengths_Å": {"Si97–N7": 2.85, "H98–Al10": 3.71, "Si97–H98": 1.47}, "other_bonds_since_the_reactants": "Al9–H101 and Al13–H100 formed"}, {"state": "intermediate 1", "is": "a minimum", "energy_eV": -0.89, "lengths_Å": {"Si97–N7": 1.94, "H98–Al10": 3.44, "Si97–H98": 1.5}, "stiff_vibrations_per_cm": [1779, 1828, 2068, 2128], "bonded_neighbours_Å": {"N7": "Al5 1.86, Al10 1.88, Al25 1.95, Si97 1.94", "Al10": "N12 1.76, N24 1.83, N7 1.88", "Si97": "H98 1.50, H99 1.51, H101 1.58, H100 1.60, N7 1.94", "H98": "Si97 1.50"}, "bader_charges_e": {"N7": -2.45, "Al10": 2.43, "Si97": 2.86, "H98": -0.7, "sum over the atoms from the gas": -0.09}, "gap_eV": {"r²SCAN+rVV10": 3.8, "HSE06-D3(BJ)": 4.57}, "dipole_e_Å": 0.65, "other_bonds_since_the_reactants": "Al9–H101 and Al13–H100 formed"}, {"state": "the saddle", "is": "a saddle", "energy_eV": -0.82, "lengths_Å": {"Si97–N7": 1.9, "H98–Al10": 2.92, "Si97–H98": 1.51}, "angles_deg": {"H98–Si97–N7": 90, "Si97–H98–Al10": 82}, "imaginary_wavenumber_per_cm": 269, "stiff_vibrations_per_cm": [1630, 1943, 2014, 2080], "bonded_neighbours_Å": {"N7": "Al5 1.86, Al10 1.89, Al25 1.96, Si97 1.90", "Al10": "N12 1.76, N24 1.83, N7 1.89", "Si97": "H99 1.51, H98 1.51, H100 1.55, H101 1.64, N7 1.90", "H98": "Si97 1.51"}, "bader_charges_e": {"N7": -2.46, "Al10": 2.43, "Si97": 2.86, "H98": -0.71, "sum over the atoms from the gas": -0.09}, "gap_eV": {"r²SCAN+rVV10": 3.56, "HSE06-D3(BJ)": 4.33}, "dipole_e_Å": 0.64, "other_bonds_since_the_reactants": "Al9–H101 and Al13–H100 formed"}, {"state": "the path's end", "is": "a minimum", "energy_eV": -1.76, "lengths_Å": {"Si97–N7": 1.71, "H98–Al10": 1.59, "Si97–H98": 3.3}, "stiff_vibrations_per_cm": [1885, 1988, 2037, 2258], "bonded_neighbours_Å": {"N7": "Si97 1.71, Al5 1.86, Al25 1.96, Al10 2.09", "Al10": "H98 1.59, N12 1.82, N24 1.91, N7 2.09", "Si97": "H99 1.48, H100 1.51, H101 1.52, N7 1.71", "H98": "Al10 1.59"}, "bader_charges_e": {"N7": -2.48, "Al10": 2.44, "Si97": 2.89, "H98": -0.77, "sum over the atoms from the gas": -0.05}, "gap_eV": {"r²SCAN+rVV10": 3.34, "HSE06-D3(BJ)": 4.11}, "dipole_e_Å": 0.78}]}, "structures": {"about": "Positions in Å of the reacting groups and the atoms that hold them, with the vacuum along +z. The slab is periodic in its plane, so two bonded atoms may be printed a cell apart. The minima and saddles are r²SCAN+rVV10's.", "the path's start": "Al5 4.64 2.59 13.31; N7 4.47 4.37 13.50; Al9 0.77 5.07 13.37; Al10 6.12 5.08 13.32; N12 6.26 6.85 13.49; Al13 4.60 7.55 13.37; N24 7.17 4.39 11.97; Al25 3.57 4.98 11.98; Si97 2.92 5.57 15.57; H98 3.95 4.80 16.32; H99 2.00 6.24 16.52; H100 3.54 6.70 14.82; H101 2.06 4.61 14.80", "the saddle": "Al5 4.61 2.56 13.31; N7 4.41 4.39 13.56; Al9 0.85 5.05 13.45; Al10 6.15 5.09 13.34; N12 6.25 6.84 13.48; Al13 4.57 7.54 13.43; N24 7.16 4.38 11.98; Al25 3.53 5.00 11.92; Si97 3.63 5.11 15.14; H98 4.85 4.69 15.92; H99 2.81 5.46 16.36; H100 3.75 6.61 14.76; H101 2.20 4.53 14.57", "the path's end": "Al5 4.64 2.53 13.30; N7 4.41 4.35 13.56; Al9 0.78 5.09 13.37; Al10 6.38 5.05 13.63; N12 6.23 6.85 13.46; Al13 4.61 7.56 13.36; N24 7.15 4.39 12.01; Al25 3.56 5.00 11.92; Si97 3.60 4.98 14.92; H98 6.86 4.47 15.03; H99 4.06 4.49 16.24; H100 3.66 6.49 14.92; H101 2.11 4.68 14.87"}, "run_times": ["relaxations with the learned potential PET-MAD and D3(BJ) (96 atoms): 39 s on 8 vCPUs (AMD EPYC).", "search for the step's paths with the learned potential PET-MAD and D3(BJ) (101 atoms): 3,049 s on 16 vCPUs (AMD EPYC).", "r²SCAN+rVV10 relaxation in our DFT code, with the learned potential PET-MAD choosing the steps, 4 runs (96 to 101 atoms): 40 to 136 s each on 16 vCPUs (AMD EPYC 9755, AMD EPYC 9R45, Intel Xeon).", "r²SCAN+rVV10 single point in our DFT code, with a search for lower electronic states, 8 runs (96 to 101 atoms): 55 to 91 s each on 16 vCPUs (AMD EPYC, Intel Xeon).", "r²SCAN+rVV10 relaxation of a molecule in our DFT code, with the learned potential PET-MAD choosing the steps (5 atoms): 19 s on 8 vCPUs (AMD EPYC).", "r²SCAN+rVV10 single point of a molecule in our DFT code, with a search for lower electronic states (5 atoms): 20 s on 8 vCPUs (AMD EPYC).", "r²SCAN+rVV10 search for saddles and their ends in our DFT code, with the learned potential PET-MAD choosing the steps (101 atoms): 2,089 s on 16 vCPUs (AMD EPYC 9755).", "rev-vdW-DF2 single point of a molecule in our DFT code, with a search for lower electronic states (5 atoms): 10 s on 8 vCPUs (AMD EPYC).", "RPBE single point of a molecule in our DFT code, with a search for lower electronic states (5 atoms): 6 s on 8 vCPUs (AMD EPYC).", "HSE06-D3(BJ) single point of a molecule in our DFT code, with a search for lower electronic states (5 atoms): 15 s on 8 vCPUs (AMD EPYC).", "ωB97M-V single point of a molecule in our DFT code, with a search for lower electronic states (5 atoms): 37 s on 8 vCPUs (AMD EPYC).", "rev-vdW-DF2 single point in our DFT code, with a search for lower electronic states (96 atoms): 52 s on 16 vCPUs (Intel Xeon).", "RPBE single point in our DFT code, with a search for lower electronic states (96 atoms): 51 s on 16 vCPUs (AMD EPYC).", "HSE06-D3(BJ) single point in our DFT code, with a search for lower electronic states (96 atoms): 542 s on 16 vCPUs (Intel Xeon).", "ωB97M-V single point in our DFT code, with a search for lower electronic states (96 atoms): 1,715 s on 16 vCPUs (Intel Xeon).", "rev-vdW-DF2 single points on 3 structures in our DFT code, with a search for lower electronic states (101 atoms): 361 s on 16 vCPUs (Intel Xeon).", "RPBE single points on 3 structures in our DFT code, with a search for lower electronic states (101 atoms): 243 s on 16 vCPUs (Intel Xeon).", "HSE06-D3(BJ) single points on 3 structures in our DFT code, with a search for lower electronic states (101 atoms): 2,753 s on 16 vCPUs (Intel Xeon).", "ωB97M-V single points on 3 structures in our DFT code, with a search for lower electronic states (101 atoms): 2,746 s on 16 vCPUs (AMD EPYC).", "r²SCAN+rVV10 force constants by finite differences in our DFT code, 4 runs (96 to 101 atoms): 372 to 699 s each on 16 vCPUs (AMD EPYC, Intel Xeon).", "r²SCAN+rVV10 force constants by finite differences in our DFT code (5 atoms): 48 s on 8 vCPUs (AMD EPYC)."]}